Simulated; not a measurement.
{"formula": "Ba3Al2Sb4", "space_group": "Pnma", "property": "spin–orbit splittings at the band edges", "method": {"name": "r²SCAN with spin–orbit coupling", "program": "dft", "known_error": "In our tests on 11 semiconductors with no atom heavier than tellurium, r²SCAN's split-off energies were typically 5% under the measured ones (in Carrier and Wei, arXiv:cond-mat/0403409), while its gaps are usually too narrow, and its spin splittings have had only one test against measurement (Sakano et al., arXiv:1205.3005)."}, "notes": ["The bands, and so the gap, were made self-consistent with spin–orbit coupling, with no atom moved.", "The crystal has an inversion, which with time reversal keeps every level twofold, so no band's spins are split.", "Coordinates of k are in the reciprocal axes of the conventional cell.", "The remaining notes are on the crystal's structure and ground state.", "Without spin–orbit coupling, a narrow gap in r²SCAN+rVV10 of a compound of Sb, Te, Hg or Tl can be too wide as well as too narrow.", "With spin–orbit coupling a gap in r²SCAN+rVV10 is usually too narrow, so it needn't be nearer the real one than the gap without."], "caution": "Some of these results are doubtful; see the notes after them.", "structure": {"cell": {"a": 7.904, "b": 12.442, "c": 12.642}, "sites": [["Ba", "4c", 0.0883, 0.25, 0.2482], ["Ba", "8d", 0.0878, 0.0709, 0.864], ["Al", "8d", 0.061, 0.1284, 0.5399], ["Sb", "4c", 0.3292, 0.25, 0.4722], ["Sb", "4c", 0.4047, 0.25, 0.8153], ["Sb", "8d", 0.1663, 0.5628, 0.6128]], "relaxed_in": "r²SCAN+rVV10", "starting_structure": "a guess, made by putting other elements into another crystal's structure, and relaxing or resizing it with learned potentials"}, "values": {"r²SCAN_gap_without_the_coupling_eV": 0.87, "r²SCAN_gap_with_the_coupling_eV": 0.7, "valence_top_at": "Γ", "conduction_bottom_at": "zone-boundary point k = (0, 0.5, 0.5)", "valence_spin_splitting_meV": 0, "valence_spin_splitting_coefficient_α_eV_Å": 0, "conduction_spin_splitting_meV": 0, "conduction_spin_splitting_coefficient_α_eV_Å": 0}, "ground_state": {"method": "r²SCAN+rVV10", "program": "dft", "energy_above_hull_meV_per_atom": 3, "magnetic_order": "none"}, "notes_on_the_results": {"notes": ["Without the coupling, the valence edge at Γ has three levels within 285 meV. With it, the second pair of levels there lies 152 meV lower than the first, and the third 434 meV lower. The closest fit to one threefold level has a split-off energy of 271 meV. That doesn't count as a value, since without the coupling another level lies only 25 meV beyond them, and may be among those pairs.", "Without the coupling, the conduction edge isn't a threefold level that lies clear of the other bands, so it gets no split-off energy.", "The remaining notes are on the crystal's structure and ground state.", "The ground state's band edges weren't searched for again with spin–orbit coupling, so its gap with that may be too wide."]}, "run_times": {"this_property": ["r²SCAN single point (36 atoms, 12 k-points): 28 s on 4 vCPUs (AMD EPYC).", "r²SCAN single point (36 atoms, 45 k-points): 14 s on 16 vCPUs (AMD EPYC).", "r²SCAN single point with band energies, 3 runs (36 atoms, 24 k-points): from 21 s (bands at 7 k-points) to 59 s (bands at 55 k-points) on 16 vCPUs (AMD EPYC), summing to 1.9 min.", "r²SCAN+SOC single point with band energies (36 atoms, 16 k-points, with a search for the band edges over many further k-points): 84 s on 16 vCPUs (AMD EPYC).", "Together these used 58 vCPU-minutes."]}}